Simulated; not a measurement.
{"formula": "Sc4AuAsSe2", "space_group": "P2/m", "property": "electric field gradients and quadrupole couplings", "method": {"name": "r²SCAN", "program": "dft", "known_error": "These runs use's own PAW data, which differ from the ground state's."}, "notes": ["The gradients are for atoms at rest. Vzz is the tensor's principal value of largest size. A coupling is the size of eQVzz/h, for the isotope's tabulated quadrupole moment Q (Stone, IAEA, INDC(NDS)-0833, 2021). A site's number counts its element's sites in the structure's order.", "Spin–orbit coupling is left out, which can move the gradients at and beside Au. In our tests it moved some heavy elements' by next to nothing, and Bi's in Bi₂Se₃ by over half."], "caution": "Some of these results are doubtful; see the notes after them.", "values": {"sites": {"Sc1": {"Vzz_1e21_V_per_m2": -0.59, "asymmetry": 0.67, "isotope": "45Sc", "quadrupole_coupling_size_MHz": 3.14, "highest_NQR_line_MHz": 0.642}, "Sc2": {"Vzz_1e21_V_per_m2": 0.16, "asymmetry": 0.85, "isotope": "45Sc", "quadrupole_coupling_size_MHz": 0.847, "highest_NQR_line_MHz": 0.167}, "Au": {"Vzz_1e21_V_per_m2": -17.4, "asymmetry": 0.85, "Vzz_axis": "at 63° to its shortest bond (to Sc)", "isotope": "197Au", "quadrupole_coupling_size_MHz": 230, "highest_NQR_line_MHz": 128}, "As": {"Vzz_1e21_V_per_m2": -0.96, "asymmetry": 0.8, "isotope": "75As", "quadrupole_coupling_size_MHz": 7.25, "highest_NQR_line_MHz": 3.99}, "Se1": {"Vzz_1e21_V_per_m2": 1.95, "asymmetry": 0.55}, "Se2": {"Vzz_1e21_V_per_m2": -1.06, "asymmetry": 0.7}}}, "structure": {"cell": {"a": 6.73, "b": 3.826, "c": 6.819, "beta": 108.54}, "sites": [["Sc", "2m", 0.2567, 0, 0.7579], ["Sc", "2n", 0.2526, 0.5, 0.248], ["Au", "1a", 0, 0, 0], ["As", "1e", 0.5, 0.5, 0], ["Se", "1f", 0, 0.5, 0.5], ["Se", "1g", 0.5, 0, 0.5]], "relaxed_in": "r²SCAN", "starting_structure": "a calculated one from the Alexandria database"}, "ground_state": {"method": "r²SCAN", "program": "dft", "energy_above_hull_meV_per_atom": 76, "magnetic_order": "none"}, "notes_on_the_results": {"notes": ["By Löwdin's projections in the DFT code, Au's d orbitals hold 9.58 electrons, and dxy + dx²−y² − (dxz + dyz)/2 − dz² is +0.01, with z along the axis of Vzz. These counts move charge from anions to cations, so they compare only between sites with like neighbours, and to about 0.03 electron. A positive imbalance makes Vzz more positive, but uneven p orbitals, which aren't counted, often outweigh it.", "The gradient at Au is less sure than the known error says. Those of linear gold(I) were 11 to 38% too small, and those of square-planar gold(III) up to 1.9 mm/s off, most of all where the measured one is near zero.", "At Sc1, Sc2, As, Se1 and Se2, a coarser mesh of k-points may change the gradient by up to a quarter, or by 0.04 × 10²¹ V/m² where it is small.", "Where the asymmetry is near 1, Vzz's sign and axis say little."]}, "run_times": {"this_property": ["r²SCAN single point with electric field gradients (8 atoms, 2,420 k-points): 42 s on 16 vCPUs (Intel Xeon).", "r²SCAN single point with electric field gradients on a coarser k-mesh as a check (8 atoms, 1,152 k-points): 2.7 min on 4 vCPUs (Intel Xeon).", "r²SCAN single point (8 atoms, 560 k-points): 16 s on 16 vCPUs (AMD EPYC).", "Together these used 26 vCPU-minutes."]}}